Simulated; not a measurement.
{"formula": "Sn3IrS8", "space_group": "C2/m", "property": "orbital make-up of the electronic states", "method": {"name": "r²SCAN+rVV10, with Löwdin's projections of the states", "program": "our DFT code", "known_error": "In our tests on 61 crystals, our DFT code and VASP agreed within 0.05 eV on a centre and 1 point on a share nine times in ten, but another choice of orbitals often changes a share by 10 to 60% of itself, and typically moves a centre by 0.1 eV, or by 0.3 for an early metal's d and 0.7 for a metal's p."}, "notes": ["Our DFT code projects the states on free atoms' orbitals, made orthogonal by Löwdin's method, and our own script averages over energy, so counts and shares are approximate.", "A shell's centre is the mean energy of the middle 80% of its filled states, over all its element's atoms, and its marks are the means around their 10% and 90% points. Its count includes its share of the bonds, so a formally empty shell has one too.", "Energies are from the Fermi level, and states are counted down to −12 eV, or −17 for Sn 5s, Sn 5p and S 3p. A shell may have gaps between its marks, so its centre is a mean and needn't be a level. Weight in a distant band can pull a mark far out, and the centre too.", "Densities of states are of both spins, and are converged to about 5%, except beside narrow peaks and in dips. Those at the Fermi level are averaged over about 0.1 eV, so beside a steep edge they take in its tail.", "The rest of the states lies in shells that aren't named, such as most elements' outer s, or in no orbital, as between the atoms. Most metals' empty p shells aren't projected on, so their neighbours' counts and shares take in part of that weight.", "These states are calculated without spin–orbit coupling, which would split Ir 5d and Sn 5p."], "values": {"filled_shells": {"Sn 5s": {"electrons_per_atom": 1.2, "centre_eV": -7.66, "lower_mark_eV": -13.8, "upper_mark_eV": -3.4}, "Sn 5p": {"electrons_per_atom": 2.0, "centre_eV": null, "lower_mark_eV": null, "upper_mark_eV": -1.5}, "Ir 5d": {"electrons_per_atom": 7.4, "centre_eV": -2.76, "lower_mark_eV": -5.0, "upper_mark_eV": -0.4}, "S 3p": {"electrons_per_atom": 4.5, "centre_eV": -2.65, "lower_mark_eV": -5.7, "upper_mark_eV": -0.5}}, "states_at_the_fermi_level_per_eV_per_atom": 0.4, "mean_states_per_eV_per_atom_in_ranges_from_the_fermi_level": {"−1.5 to 0 eV": 0.83, "−0.3 to 0 eV": 0.62, "0 to 0.3 eV": 0.28, "0 to 1.5 eV": 0.055}, "shares_at_the_fermi_level_percent": {"S 3p": 76, "Ir 5d": 17, "Sn 5p": 2, "Sn 5s": 1, "the rest": 3}, "states_at_the_fermi_level_per_eV_per_atom_of_its_element": {"Sn 5s": 0.017, "Sn 5p": 0.029, "Ir 5d": 0.83, "S 3p": 0.46}}, "structure": {"cell": {"a": 12.724, "b": 7.318, "c": 8.293, "beta": 139.12}, "sites": [["Sn", "2a", 0, 0, 0], ["Sn", "4e", 0.25, 0.25, 0], ["Ir", "2b", 0, 0.5, 0], ["S", "4i", 0.0303, 0, 0.7262], ["S", "4i", 0.4664, 0, 0.2475], ["S", "8j", 0.1986, 0.2678, 0.2448]], "relaxed_in": "r²SCAN+rVV10", "starting_structure": "a calculated one, made by putting other elements into a structure from the Materials Project or the Crystallography Open Database and relaxing it with the learned potential PET-OMat"}, "ground_state": {"method": "r²SCAN+rVV10", "program": "our DFT code", "energy_above_hull_meV_per_atom": 35, "magnetic_order": "none"}, "notes_on_the_results": {"notes": ["Part of Sn 5p lies far down, among the s bands, which pull its lower mark down to −13.2 eV, and can pull its centre too, which comes out at −6.08 eV, so neither is given as a value.", "Within 1.5 eV of the Fermi level the density of states, per eV and atom and averaged over about 0.1 eV, is highest (1.06) at −1.00 eV. It stays above half of that from −2.38 to −0.12 eV, which reaches beyond those 1.5 eV. Within 1.5 eV of the Fermi level it is lowest (0.000) at +1.15 eV.", "The remaining notes are on the crystal's structure and ground state.", "The ground state's Fermi level lies about 0.3 eV below a gap of about 1.7 eV, with 1 hole between them for every 12 atoms."]}, "run_times": {"this_property": ["Our DFT code, r²SCAN+rVV10 single point with density of states (12 atoms, 7×7×7 k-mesh, 12×12×12 k-mesh for the density of states): 48 s on 16 vCPUs (AMD EPYC)."]}}